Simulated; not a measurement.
{"formula": "Gd6PuO12", "space_group": "R-3", "property": "altermagnetism and spin splitting", "method": {"name": "r²SCAN+U (U = 1 eV on Pu)", "program": "dft", "known_error": "Its classing of a given order agreed with a second analysis for all 137 antiferromagnets in our tests, so it is as sure as the calculated order and structure."}, "notes": ["These values belong to the calculated collinear order, which may well not be the real one, and another order would have others.", "The values leave out spin–orbit coupling.", "The remaining notes are on the crystal's structure and ground state.", "The moments on plutonium are the spins alone, without the orbital moment, which opposes the spin and is usually as large or larger. The real moments on plutonium, and their order, may be quite different, or they may vanish.", "r²SCAN+U can choose the wrong magnetic order, or give one to a crystal that really has none."], "caution": "The crystal's structure or ground state is in some doubt; see the notes after the results.", "values": {"is_altermagnet": false, "largest_spin_moment_within_a_sphere_μB": 6.84}, "structure": {"cell": {"a": 10.038, "c": 9.528}, "sites": [["Gd", "18f", 0.041, 0.2533, 0.6429], ["Pu", "3a", 0, 0, 0], ["O", "18f", 0.0327, 0.2226, 0.4], ["O", "18f", 0.0401, 0.1948, 0.8891]], "relaxed_in": "r²SCAN+U (U = 1 eV on Pu)", "starting_structure": "a guess, made by putting other elements into another crystal's structure, and relaxing or resizing it with learned potentials"}, "ground_state": {"method": "r²SCAN+U", "program": "dft", "energy_above_hull_meV_per_atom": 0, "magnetic_order": "antiferromagnetic"}, "notes_on_the_results": {"notes": ["In the calculated order, Pu spins are opposed in 1/3 of the Pu–Pu pairs at 6.61 Å and in 2/3 at 8.60 Å. In the calculated order, Gd spins are opposed in all of the Gd–Gd pairs at 3.61 Å and in 2/3 at 3.66 Å. The real crystal's pattern can be another.", "It isn't an altermagnet, since a translation takes one spin's atoms to the other's, which makes the two spins' bands the same at every k-point. None of the orders that were searched is one.", "The remaining notes are on the crystal's structure and ground state.", "An order of the f orbitals strains the crystal by up to 0.2% and shifts atoms by up to 0.02 Å, which is averaged out in the structure that is given."]}}